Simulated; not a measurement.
{"film": "amorphous Sn–Zn oxide (Sn:Zn = 1:2)", "defect": "one added H", "series": "Added H atoms in amorphous Sn–Zn oxide (Sn:Zn = 1:2), from site to site", "method": "Plane-wave PAW DFT in our DFT code, at the one k-point (¼, ¼, ¼) and at the film's own fixed lattice. r²SCAN found the structures, with the middle of a smooth cutoff at 330 eV in the searches and then at 540 eV. HSE06, DD-PBE0 and HISS are single points at those structures, at 510 eV. DD-PBE0 has 1/ε∞ = 0.269 of exact exchange, by the film's calculated ε∞, and HISS is a double range-separated hybrid. An even number of electrons was relaxed without spin, and then tested for a lower magnetic state in r²SCAN, but in the hybrids only at saddles with a narrow gap. \"HSE06, relaxed\" is no single point, but has each structure converged again in HSE06. At each charge DFT relaxed starting structures about the site, and for a full shell that stayed there a learned potential proposed more. The lowest form at the site was taken, which needn't be the lowest in the cell. Where hops were searched, it then settled, step by step, into any lower minimum that it reaches with its electrons kept, either over less than 0.2 eV or, if that minimum is no hop away, by a way no higher than its lowest hop. Values are for the settled form unless they say otherwise. H was searched throughout one sphere, of radius 3.5 Å about an O, so its forms lie at different places. At +1 it's a hydroxyl. At −1 it was searched as H⁻ on metal, and separately as a hydroxyl beside two electrons that metals trap within 4.2 Å of the H, and a level takes the lower of those in each method unless it says otherwise. That second search mostly began by drawing two metals together as the O between them made way, or by making room for a lone pair on any Sn, Sb or Ge. It had no learned potential, hops or settling, so how fast its form arises is unknown, and charge 0 wasn't started from it. A hop moves an O or H by over 1.5 Å to another site, or changes what an H is bonded to. It keeps any trapped electrons at every minimum and saddle on its way, and in r²SCAN has a barrier back of at least 0.15 eV. Its barrier is r²SCAN's highest saddle over the start, with no zero-point energy or correction for images. Where it has several, those within 0.1 eV of that one were tested too, and some lower ones, as where its prefactor is large. Its rate adds the waiting time over any of them that lengthens the wait by a quarter or more in some method. An untested one may still be the slowest. A rate is along that one way, and counts no time in any minimum but the start. A hop's end may fall further. A single hop may be undone, so these aren't the activation energies of diffusion. Climbing-image nudged elastic bands (NEBs) ran towards the likeliest neighbouring minima. A saddle was sought at each hump, and any that converged was relaxed down both sides, until saddles, or NEBs with no hump, joined the two ends, or a few rounds had run. The lowest hops found are given, with each sort of end in turn. Rates are from harmonic transition-state theory with quantum modes and no thermal expansion, times Skodje and Truhlar's tunnelling factor for a parabolic barrier. A prefactor is one saddle's rate divided by exp(−barrier/kT), so it includes the zero-point energy, which the barrier leaves out. Every method's rate has r²SCAN's prefactor, in which any other mode within 15 cm⁻¹ of zero counts as 15. The modes are the whole cell's, at the lower cutoff. Structures and charges are r²SCAN's. A metal counts as bonded to O and to H within 2.6 and 2.35 Å for Sn and 2.5 and 2.25 Å for Zn. A bond to O is broken or made if it passes that by 0.15 Å on both sides. Coordinates are in Å from the O, the vacant site, the H or the middle of two H.", "film's_making": "The film is modelled by 6 cubic and periodic cells of 154 atoms, with no surface and no hydrogen of their own. They're fully oxidised (Sn at +4, Zn at +2), so no cation dopes them, and they have no carriers. A learned potential cooled each from a melt, at 30 K/ps from 1,900 to 700 K, at no pressure. Its cations began mixed at random, and cells so small can't show whether they would separate. 1 more of this film's cells was dropped for beginning to crystallise. r²SCAN relaxed the cells to zero pressure, though a cube keeps a shear stress, mostly of 1 to 2 GPa, and aged them: it put a vacancy (neutral, and +2) or a proton at each O, or a hydride beside each metal atom, relaxed, undid that and relaxed again, and kept forms that were over 0.04 eV lower with no O–O or metal–metal bond. A wider search can still find lower ones. A sputtered or ALD film isn't made so, and its structure may differ.", "known_errors": "A random sample of defects was repeated, across some tens of amorphous oxides of In or Sn with various other cations. At the same structures, 55 r²SCAN barriers differed in VASP by 0.04 eV (root mean square; 5% of their mean). Against the RPA at the same structures, 227 barriers differed by 14% of their mean in r²SCAN, 8% in HSE06, 7% in DD-PBE0 and 18% in HISS (root mean squares). On average r²SCAN's were 7% lower, and HISS's 7% higher. The following tests are of the same methods in amorphous In–Ga–Zn oxides, and not in this film. At 34 sites r²SCAN's search was repeated with twice the effort and another seed. Of their 50 lowest barriers, 37 stayed within 0.05 eV. The rest moved by a median of 24%, and three several-fold, mostly as the defect began in another form. At the full cutoff and with opposite finite differences, 12 hops' r²SCAN prefactors moved by 0.08 of a decade (root mean square; 20%), but the harmonic approximation itself wasn't tested. Converged again in cells eight times as large, in r²SCAN at the lower cutoff, 61 barriers moved by 0.10 eV (root mean square; 12% of their mean), and most where the defect rearranges the film widely. Nine more had saddles whose filled level lay over r²SCAN's conduction edge or within 0.3 eV of it, and at least four of those ionised. Even with their electrons kept at the defect, the nine fell by 25% on average (17% in HSE06 at those structures), and two by over 75%. ", "lab_check": "Nothing that this method gives for defects in this film has been checked against measurements. Against six measured amorphous oxides with Sn or Mg, HSE06's gaps were on average 31% too narrow, and HISS's and DD-PBE0's 12 and 15% off (root mean squares). What follows is of the same method in oxides of In, Ga and Zn alone. We found no measurement of single hops in a film, or of H⁻'s, so only H⁺'s long-range diffusion was tested. For H⁺ in crystalline In₂O₃, HSE06's diffusivity at 450 °C was 6 times the measured one, within our bar of 30 times, but its activation energy was 44% (0.21 eV) too high, which misses our bar of 25%. In amorphous InGaZnO₄, HSE06's diffusivity (a geometric mean of eight cells) was off from four measured ones by a factor of 12 (from the logarithms' root mean square), within the bar of 30, being about 12 times too low at 100 °C and 19 times too high at 400. Its activation energy was 54% (0.44 eV) over the slope through those four, which misses the bar of 25%, and the other methods' were 46 to 68% over. The search was widened after the first comparison, in which HSE06 had a factor of 14 and 61%. The four are from one study, by way of a later paper's figure, of films rich in H whose ratio we took to be 1:1:1, and don't lie on one line: deuterium's slope up to 200 °C is 0.89 eV, and H's from 300 °C is 1.29. In crystalline ZnO, where we set no bar as measured slopes disagree, HSE06's diffusivity at 300 °C was about 85 times two measured ones, which traps may lower. Models of films' anneals and transistors' drift that were built on like calculations have missed their tests against measurements.", "cell": {"atoms": "Sn22 Zn44 O88", "side_Å": 12.42, "film's_density_g/cm³": 5.98}, "site": "cell 6, site 82, an O that was chosen at random, apart from its cell's others", "charges": [{"charge": "+1", "start": {"hydrogen_is": "a hydroxyl", "hydrogen": [{"nearest_O_Å": 0.97, "next_O_Å": 2.23, "between_those_O_Å": 2.65, "nearest_O's_metals": "Zn at 2.00 Å (4 O), Sn at 2.07 Å (6 O), Zn at 2.25 Å (5 O)", "Bader_charge_e": 0.6}]}, "search": "15 relaxations at neighbouring places, 40 NEBs and 48 saddles", "hops": [{"hop": "the proton moves to another O", "saddles_on_the_way": 1, "H_moves_Å": [1.28], "film's_change": {"furthest_move": "O by 0.30 Å"}, "saddle": {"its_unstable_mode_moves_most": "H", "hydrogen": [{"nearest_O_Å": 1.204, "next_O_Å": 1.26, "between_those_O_Å": 2.35, "nearest_O's_metals": "Zn at 1.98 Å (4 O), Sn at 2.03 Å (6 O), Zn at 2.14 Å (5 O)", "Bader_charge_e": 0.61}], "atoms_within_3.5_Å_of_the_moving_H_xyz": "H 0.00 0.00 0.00; O -0.23 -1.18 -0.12; O 0.89 0.86 0.27; Sn 1.77 -1.29 0.23; Zn -1.03 -1.85 1.74; Sn 1.70 1.48 -1.57; Zn 0.68 1.98 2.00; Zn -0.85 -2.32 -1.61; O 0.17 0.75 -2.87; O 2.57 -0.43 -1.48; O -1.99 1.97 -1.27; O 1.05 -2.29 1.93; O -2.31 -0.49 2.37; O -2.28 -1.19 -2.22; O 0.34 0.68 3.37", "imaginary_wavenumber_cm⁻¹": 1122}, "end": {"hydrogen_is": "a hydroxyl", "hydrogen": [{"nearest_O_Å": 0.978, "next_O_Å": 1.99, "between_those_O_Å": 2.64, "nearest_O's_metals": "Zn at 2.09 Å (5 O), Sn at 2.15 Å (6 O), Sn at 2.53 Å (6 O)", "Bader_charge_e": 0.61}]}, "end_over_the_start_eV": {"r²SCAN": 0.06, "HSE06": 0.03, "DD-PBE0": 0.03, "HISS": 0.01, "HSE06, relaxed": 0.03}, "barrier_eV": {"r²SCAN": 0.44, "HSE06": 0.44, "DD-PBE0": 0.45, "HISS": 0.55, "HSE06, relaxed": 0.43}, "barrier's_range_across_methods": {"eV": 0.11, "percent_of_their_mean": 25}, "zero-point_change_eV": -0.13, "rates": {"100 °C": {"prefactor_THz": 770.0, "log10_of_the_rate_per_second": {"r²SCAN": 9.0, "HSE06": 9.0, "DD-PBE0": 8.8, "HISS": 7.5, "HSE06, relaxed": 9.0}, "range_in_decades": 1.5, "H's_rate_over_D's": 5.7}, "250 °C": {"prefactor_THz": 180.0, "log10_of_the_rate_per_second": {"r²SCAN": 10.0, "HSE06": 10.1, "DD-PBE0": 9.9, "HISS": 9.0, "HSE06, relaxed": 10.1}, "range_in_decades": 1.1, "H's_rate_over_D's": 3.3}, "400 °C": {"prefactor_THz": 86.0, "log10_of_the_rate_per_second": {"r²SCAN": 10.7, "HSE06": 10.7, "DD-PBE0": 10.5, "HISS": 9.8, "HSE06, relaxed": 10.7}, "range_in_decades": 0.9, "H's_rate_over_D's": 2.5}}}, {"hop": "the proton moves to another O", "saddles_on_the_way": 1, "H_moves_Å": [2.46], "film's_change": {"furthest_move": "Zn by 0.88 Å", "move_over_0.5_Å": "1 Zn", "bonds_broken": "1 Zn–O", "bonds_made": "2 Zn–O"}, "saddle": {"its_unstable_mode_moves_most": "H", "hydrogen": [{"nearest_O_Å": 0.975, "next_O_Å": 1.89, "between_those_O_Å": 2.75, "nearest_O's_metals": "Zn at 1.94 Å (5 O), Sn at 2.01 Å (6 O)", "Bader_charge_e": 0.6}], "atoms_within_3.5_Å_of_the_moving_H_xyz": "H 0.00 0.00 0.00; O 0.82 -0.08 -0.52; O -1.50 -0.91 0.71; Zn -0.01 -0.42 2.19; Zn 0.12 -1.07 -2.04; O -1.25 0.26 -2.27; Zn -2.44 0.77 0.76; Sn 2.67 0.27 0.20; O 1.98 -0.75 1.91; O -1.27 1.01 2.42; O 2.15 2.26 0.33; Zn -2.32 -2.29 -0.36", "imaginary_wavenumber_cm⁻¹": 270}, "end": {"hydrogen_is": "a hydroxyl", "hydrogen": [{"nearest_O_Å": 0.981, "next_O_Å": 1.73, "between_those_O_Å": 2.67, "nearest_O's_metals": "Zn at 1.96 Å (4 O), Zn at 1.97 Å (4 O), Zn at 2.10 Å (4 O)", "Bader_charge_e": 0.61}]}, "end_over_the_start_eV": {"r²SCAN": -0.08, "HSE06": -0.11, "DD-PBE0": -0.11, "HISS": -0.07, "HSE06, relaxed": -0.11}, "barrier_eV": {"r²SCAN": 0.46, "HSE06": 0.5, "DD-PBE0": 0.51, "HISS": 0.55, "HSE06, relaxed": 0.5}, "barrier's_range_across_methods": {"eV": 0.09, "percent_of_their_mean": 18}, "zero-point_change_eV": -0.05, "rates": {"100 °C": {"prefactor_THz": 50.0, "log10_of_the_rate_per_second": {"r²SCAN": 7.5, "HSE06": 6.9, "DD-PBE0": 6.9, "HISS": 6.3, "HSE06, relaxed": 6.9}, "range_in_decades": 1.2, "H's_rate_over_D's": 1.5}, "250 °C": {"prefactor_THz": 42.0, "log10_of_the_rate_per_second": {"r²SCAN": 9.2, "HSE06": 8.8, "DD-PBE0": 8.7, "HISS": 8.4, "HSE06, relaxed": 8.8}, "range_in_decades": 0.9, "H's_rate_over_D's": 1.4}, "400 °C": {"prefactor_THz": 38.0, "log10_of_the_rate_per_second": {"r²SCAN": 10.2, "HSE06": 9.8, "DD-PBE0": 9.8, "HISS": 9.5, "HSE06, relaxed": 9.8}, "range_in_decades": 0.7, "H's_rate_over_D's": 1.4}}}, {"hop": "the proton moves to another O", "saddles_on_the_way": 1, "H_moves_Å": [1.62], "film's_change": {"furthest_move": "O by 0.39 Å"}, "saddle": {"its_unstable_mode_moves_most": "H", "hydrogen": [{"nearest_O_Å": 1.165, "next_O_Å": 1.32, "between_those_O_Å": 2.48, "nearest_O's_metals": "Sn at 2.26 Å (6 O), Sn at 2.28 Å (6 O), Sn at 2.28 Å (6 O)", "Bader_charge_e": 0.61}], "atoms_within_3.5_Å_of_the_moving_H_xyz": "H 0.00 0.00 0.00; O 0.12 0.74 -0.89; O -0.11 -0.82 1.03; Zn -0.87 -2.20 -0.04; O 0.37 -1.76 -1.70; O -2.30 -1.01 -0.65; Sn 1.85 1.84 0.10; Sn 1.72 -0.83 1.78; Sn -2.14 0.96 -1.17; O 1.36 1.23 2.01; O 2.73 -0.07 0.08; Sn 0.40 -0.17 -2.93; O -1.99 2.20 0.38; Sn 2.48 -1.80 -1.21; O -1.56 0.41 -3.06; O 2.21 -2.62 0.68", "imaginary_wavenumber_cm⁻¹": 727}, "end": {"hydrogen_is": "a hydroxyl", "hydrogen": [{"nearest_O_Å": 0.985, "next_O_Å": 1.96, "between_those_O_Å": 2.92, "nearest_O's_metals": "Sn at 2.31 Å (6 O), Sn at 2.31 Å (6 O), Sn at 2.33 Å (6 O)", "Bader_charge_e": 0.6}]}, "end_over_the_start_eV": {"r²SCAN": 0.49, "HSE06": 0.45, "DD-PBE0": 0.45, "HISS": 0.4, "HSE06, relaxed": 0.45}, "barrier_eV": {"r²SCAN": 0.66, "HSE06": 0.67, "DD-PBE0": 0.68, "HISS": 0.7, "HSE06, relaxed": 0.67}, "barrier's_range_across_methods": {"eV": 0.03, "percent_of_their_mean": 5}, "zero-point_change_eV": -0.1, "rates": {"100 °C": {"prefactor_THz": 130.0, "log10_of_the_rate_per_second": {"r²SCAN": 5.1, "HSE06": 5.0, "DD-PBE0": 4.9, "HISS": 4.7, "HSE06, relaxed": 5.1}, "range_in_decades": 0.5, "H's_rate_over_D's": 3.9}, "250 °C": {"prefactor_THz": 47.0, "log10_of_the_rate_per_second": {"r²SCAN": 7.3, "HSE06": 7.2, "DD-PBE0": 7.1, "HISS": 6.9, "HSE06, relaxed": 7.2}, "range_in_decades": 0.3, "H's_rate_over_D's": 2.7}, "400 °C": {"prefactor_THz": 27.0, "log10_of_the_rate_per_second": {"r²SCAN": 8.5, "HSE06": 8.4, "DD-PBE0": 8.3, "HISS": 8.2, "HSE06, relaxed": 8.4}, "range_in_decades": 0.3, "H's_rate_over_D's": 2.2}}}]}, {"charge": "−1", "start": {"hydrogen_is": "H on metal", "hydrogen": [{"nearest_O_Å": 2.396, "its_metals": "Zn at 1.65 Å (4 O), Zn at 1.89 Å (4 O), Zn at 2.23 Å (3 O)", "Bader_charge_e": -0.45}]}, "search": "40 relaxations at neighbouring places, 11 NEBs and 14 saddles", "ionising": "It can give electrons to the conduction band, as it becomes a hydroxyl. In r²SCAN the lowest such way found has its top 1.07 eV over the start. That is only an upper bound, and has no rate, since the band lies well over its true edge at this k-point.", "hops": "None with a converged saddle and its electrons trapped all the way was found within about 2.5 eV, which doesn't show that there is none."}], "note_on_the_runs": "A run of rough relaxations has up to four, with the time of all and the steps of the longest.", "run_times": ["rough r²SCAN relaxations of a search, in our DFT code, 15 runs (155 atoms): 325 to 1,138 s each on 4 vCPUs (AMD EPYC, Intel Xeon).", "rough r²SCAN bands, with their saddles and descents, in our DFT code, 51 runs (155 atoms): 359 to 6,391 s each on 4 vCPUs (AMD EPYC, Intel Xeon).", "r²SCAN saddle search and single point, in our DFT code, 4 runs (155 atoms): 185 to 327 s each on 8 vCPUs (AMD EPYC).", "single points in HSE06, DD-PBE0, HISS, with the search for lower states, in our DFT code, 6 runs (155 atoms): 40 to 60 s each on one H100.", "HSE06 saddle search and single point, in our DFT code, 3 runs (155 atoms): 33 to 39 s each on one H100.", "r²SCAN relaxation and single point, in our DFT code, 3 runs (155 atoms): 159 to 163 s each on 8 vCPUs (AMD EPYC).", "HSE06 relaxation and single point, in our DFT code, 3 runs (155 atoms): 29 to 34 s each on one H100.", "the whole cell's rough r²SCAN force constants, by finite differences, in our DFT code, 4 runs (155 atoms): 140 to 162 s each on one H100."]}